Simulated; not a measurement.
{"formula": "La4Pt3Ag", "space_group": "Pmm2", "property": "Bader charges", "method": {"name": "r²SCAN, with Bader's analysis of the density", "program": "our DFT code", "known_error": "In our tests on over 100 crystals, our DFT code's and VASP's mean charges of an element differed by 0.01 e in the median, and by about 0.3 e at most, in perchlorates, where our DFT code's match a calculation with all the electrons."}, "notes": ["Sites are numbered by element in the order of the structure's list, and are given only where an element's atoms differ by 0.05 e or more.", "A Bader charge is not an oxidation state: in a salt it's usually smaller, and in an alloy it also counts how the atoms share the space.", "Our own script averages the atoms' charges, and gives any maximum of the density on a bond between two like atoms of a non-metal or metalloid to those atoms.", "Electrons between the atoms, as in an electride, count as an atom's unless the density has a maximum there.", "The values leave out spin–orbit coupling."], "structure": {"cell": {"a": 4.013, "b": 4.664, "c": 11.149}, "sites": [["La", "1a", 0, 0, 0], ["La", "1b", 0, 0.5, 0.2816], ["La", "1c", 0.5, 0, 0.5008], ["La", "1d", 0.5, 0.5, 0.7612], ["Pt", "1a", 0, 0, 0.7297], ["Pt", "1b", 0, 0.5, 0.5449], ["Pt", "1c", 0.5, 0, 0.2233], ["Ag", "1d", 0.5, 0.5, 0.0564]], "relaxed_in": "r²SCAN", "starting_structure": "a calculated one from the Alexandria database"}, "values": {"mean_charges_e": {"La": 1.47, "Pt": -1.6, "Ag": -1.07}, "charges_of_unlike_sites_e": {"La1": 1.41, "La2": 1.46, "La3": 1.5, "La4": 1.49, "Pt1": -1.58, "Pt2": -1.57, "Pt3": -1.66}, "mean_basin_volumes_Å3": {"La": 22.8, "Pt": 30.0, "Ag": 27.6}}, "ground_state": {"method": "r²SCAN", "program": "our DFT code", "energy_above_hull_meV_per_atom": 16, "magnetic_order": "none"}, "run_times": {"this_property": ["Our DFT code, r²SCAN single point with Bader charges (8 atoms, 432 k-points): 74 s on 4 vCPUs (AMD EPYC)."]}}